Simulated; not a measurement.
{"formula": "Ni2Rh", "space_group": "Cmcm", "property": "orbital make-up of the electronic states", "method": {"name": "r²SCAN, with Löwdin's projections of the states", "program": "our DFT code", "known_error": "In our tests on 61 crystals, our DFT code and VASP agreed within 0.05 eV on a centre and 1 point on a share nine times in ten, but another choice of orbitals often changes a share by 10 to 60% of itself, and typically moves a centre by 0.1 eV, or by 0.3 for an early metal's d and 0.7 for a metal's p."}, "notes": ["Our DFT code projects the states on free atoms' orbitals, made orthogonal by Löwdin's method, and our own script averages over energy, so counts and shares are approximate.", "A shell's centre is the mean energy of the middle 80% of its filled states, over all its element's atoms, and its marks are the means around their 10% and 90% points. Its count includes its share of the bonds, so a formally empty shell has one too.", "Energies are from the Fermi level, and states are counted down to −12 eV. A shell may have gaps between its marks, so its centre is a mean and needn't be a level. Weight in a distant band can pull a mark far out, and the centre too.", "Densities of states are of both spins, and are converged to about 5%, except beside narrow peaks and in dips. Those at the Fermi level are averaged over about 0.1 eV, so beside a steep edge they take in its tail.", "The rest of the states lies in shells that aren't named, such as most elements' outer s, or in no orbital, as between the atoms. Most metals' empty p shells aren't projected on, so their neighbours' counts and shares take in part of that weight.", "The remaining notes are on the crystal's structure and ground state.", "r²SCAN can give a metal moments that are too large, or that the real one lacks, and can choose the wrong order."], "caution": "The crystal's structure or ground state is in some doubt; see the notes after the results.", "structure": {"cell": {"a": 3.605, "b": 10.893, "c": 3.624}, "sites": [["Ni", "4c", 0, 0.0841, 0.25], ["Ni", "4c", 0, 0.752, 0.25], ["Rh", "4c", 0, 0.4123, 0.25]], "relaxed_in": "r²SCAN", "starting_structure": "a calculated one from the Alexandria database"}, "values": {"filled_shells": {"Ni 3d": {"electrons_per_atom": 8.7, "centre_eV": -2.32, "lower_mark_eV": -4.4, "upper_mark_eV": -0.7}, "Rh 4d": {"electrons_per_atom": 8.3, "centre_eV": -3.06, "lower_mark_eV": -5.3, "upper_mark_eV": -0.6}}, "states_at_the_fermi_level_per_eV_per_atom": 0.84, "mean_states_per_eV_per_atom_in_ranges_from_the_fermi_level": {"−1.5 to 0 eV": 1.66, "−0.3 to 0 eV": 1.0, "0 to 0.3 eV": 0.99, "0 to 1.5 eV": 0.77}, "shares_at_the_fermi_level_percent": {"Ni 3d": 64, "Rh 4d": 28, "the rest": 8}, "states_at_the_fermi_level_per_eV_per_atom_of_its_element": {"Ni 3d": 0.8, "Rh 4d": 0.71}}, "ground_state": {"method": "r²SCAN", "program": "our DFT code", "energy_above_hull_meV_per_atom": 8, "magnetic_order": "ferromagnetic"}, "notes_on_the_results": {"notes": ["Within 1.5 eV of the Fermi level the density of states, per eV and atom and averaged over about 0.1 eV, is highest (2.50) at the lower end of that range. Within 1.5 eV of the Fermi level it is lowest (0.26) at +1.45 eV.", "The remaining notes are on the crystal's structure and ground state.", "The ground state leaves out spin–orbit coupling, which is strong on Rh, and can change or remove the moments, and with them the order and any gap."]}, "run_times": {"this_property": ["Our DFT code, r²SCAN single point with density of states (6 atoms, 10×10×10 k-mesh, 6,498-point k-mesh for the density of states, spin-polarised): 61 s on 16 vCPUs (AMD EPYC)."]}}